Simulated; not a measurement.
{"formula": "RbAgPuCl6", "space_group": "P-31c", "property": "band gap", "method": {"name": "HSE06, without phonons or spin–orbit coupling", "program": "dft", "known_error": "We have no test on such magnets, and in our tests on four magnetic dioxides of actinides HSE06 missed the measured gap by 0.3 eV on average."}, "notes": ["The least direct gap is taken within one spin.", "HSE06's band edges were sought on its k-mesh, at points where the ground state's bands lie at or near their edges, and where its own levels pointed to a narrower gap. So a place that symmetry doesn't fix is usually taken from those bands, and is only rough.", "Spin–orbit coupling, which is left out, splits a partly filled f shell, and may change this gap markedly.", "Coordinates of k are in the reciprocal axes of the conventional cell.", "The remaining notes are on the crystal's structure and ground state.", "A partly filled 5f shell has several states in r²SCAN, and a calculation can end in one that is up to 0.1 eV per atom above the lowest, with another gap and another ranking of the magnetic orders.", "r²SCAN puts the filled 5f levels of plutonium too high and the empty ones too low, so the real gap may be much wider than r²SCAN's, as it was by 1.5 to 2 eV in our tests of three dioxides.", "r²SCAN+rVV10 can choose the wrong magnetic order, or give one to a crystal that really has none."], "caution": "The crystal's structure or ground state is in some doubt; see the notes after the results.", "structure": {"cell": {"a": 6.816, "c": 14.508}, "sites": [["Rb", "2b", 0, 0, 0], ["Ag", "2c", "1/3", "2/3", 0.25], ["Pu", "2d", "2/3", "1/3", 0.25], ["Cl", "12i", 0.0133, 0.3655, 0.6449]], "relaxed_in": "r²SCAN+rVV10", "starting_structure": "a calculated one from the Alexandria database"}, "values": {"band_gap_eV": 1.81, "gap_type": "indirect", "valence_top_at": "Γ", "conduction_bottom_at": "near k = (0.41, −0.2, 0.13)", "least_direct_gap_eV": 1.85, "least_direct_gap_at": "Γ", "band_gap_with_spin_orbit_eV": null}, "ground_state": {"method": "r²SCAN+rVV10", "program": "dft", "energy_above_hull_meV_per_atom": 37, "band_gap_eV": 0.6, "band_gap_with_spin_orbit_eV": 0.76, "magnetic_order": "ferromagnetic", "kind_of_order_is_decided_in_this_method": false}, "notes_on_the_results": {"notes": ["Both edges belong to the majority spin.", "HSE06 with spin–orbit coupling isn't set up here for magnets. The change that the coupling makes in r²SCAN+rVV10 would leave a gap of 1.97 eV, but what it does to this partly filled shell there needn't hold in HSE06.", "The remaining notes are on the crystal's structure and ground state.", "The ground state's moments on plutonium are the spins alone, without the orbital moments that spin–orbit coupling brings. The real moments on plutonium, and their order, may be quite different, or they may vanish.", "The magnetic order is undecided, since the lowest states are too close to rank with confidence.", "A distortion to a lower symmetry strains the crystal by up to 1.6% and shifts atoms by up to 0.05 Å, which is averaged out in the structure that is given."]}, "run_times": {"this_property": ["HSE06 single point with band energies, 2 runs (18 atoms, 12 k-points, bands at 8 k-points, spin-polarised): 21 to 29 min each on 16 vCPUs (Intel Xeon).", "PBEsol+U single point, 2 runs (18 atoms, 9 k-points, spin-polarised): 48 to 58 s each on 4 vCPUs (Intel Xeon).", "PBEsol+U search for the lowest filling of the orbitals (18 atoms, 9 k-points, spin-polarised, light settings): 9.4 min on 4 vCPUs (Intel Xeon).", "Together these used 14 vCPU-hours."]}}